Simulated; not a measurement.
{"film": "amorphous In–Ga–Zn oxide (In:Ga:Zn = 3:1:2)", "defect": "two H in an oxygen vacancy", "method": "Plane-wave PAW DFT in VASP 6.6.1, with the potentials In_d, Ga_d_GW, Zn, O and H, at 450 eV, in a periodic amorphous cell of about 72 metal atoms, made self-consistent at the one k-point (¼, ¼, ¼). Each run begins with a rough one in PBEsol, which in a charged cell gives a BRMIX warning, as it starts from neutral atoms. Every run is a single point at a structure that r²SCAN relaxed in our DFT code, in a cell that a learned potential had quenched. A defect's structure is a minimum from a search about one site. It needn't be the lowest there, nor its charge the stable one. The cell has one defect for about 100 O, and a uniform background cancels any charge. Its O are matched to the perfect film's by the least movement, which also names any vacant site, and a distance from the defect is from the nearest of that site and its H. r²SCAN and LAK are meta-GGAs, and HSE06 is a screened hybrid. A quadrupole coupling, as NMR sees it, is C_Q = eQV_zz/h, where V_zz is the largest principal value in size of the electric field gradient at the nucleus, with the atoms at rest and no spin. η is that tensor's asymmetry, from 0 to 1, and near 1 the sign of C_Q means little. Q is 2.85783 for ²H, −25.58 for ¹⁷O, 772 for ¹¹⁵In, 107 for ⁷¹Ga and 122 for ⁶⁷Zn, in mb (Pyykkö, Mol. Phys. 116, 1328, 2018), the last good to 8%. The cores are frozen, so their polarisation is left out. The atoms described are any H, any hydroxyl's O, the nearest metal to any H on metal and, where electrons are trapped, the nearby metal or pair of metals whose spheres gain most s electrons in r²SCAN. Beside an H, those must also match the metals that hold the electrons in our DFT code. If that leaves no O or no metal, the most changed one is added, which is that within 4 Å whose 1s level the defect moves most, up or down. In, Ga and Zn count as bonded to O within 2.65, 2.35 and 2.5 Å, and to H within 2.45, 2.2 and 2.25, and H to O within 1.3.", "film's_making": "The film is modelled by 7 cubic, periodic and stoichiometric cells of 168 atoms, with no surface and no hydrogen of their own. A learned potential cooled each from a melt, at 10 K/ps from 1,900 to 700 K, at no pressure. 1 more of this film's cells was dropped for beginning to crystallise. r²SCAN relaxed the cells to zero pressure, though a cube keeps a shear stress of about 1 GPa, and aged them: it put a vacancy (neutral, and +2) or a proton at each O, or a hydride beside each metal atom, relaxed, undid that and relaxed again, and kept any form that was over 0.04 eV lower with no O–O or metal–metal bond. A wider search can still find lower ones. A sputtered or ALD film isn't made so, and its structure may differ.", "known_errors": "Against PySCF's r²SCAN with all electrons in 11 small molecules, the gradients at In, Ga and Zn were on average 10 to 12% too small with the usual potentials, and 2 to 4% with semicore ones, which free the next s and p shells. With either they were about 4% too small at O, and 3% too large at H. In four cells of amorphous InGaZnO₄, semicore potentials raised In's by 10%, Ga's by 9% and Zn's by 4%. No value here is corrected for that. In five defects' cells with the usual potentials, a cutoff of 600 eV or four k-points moved an element's in r²SCAN by under 1% on average. No larger cell was tried, and no second code has repeated a film.", "lab_check": "Against seven measured couplings of Zn, Ga and O in crystalline oxides and hydroxides, r²SCAN's median miss was 20%, which misses our bar of 15%, LAK's 20% and HSE06's 18%. r²SCAN's were 20 to 26% too small at three Ga, 43% at the one Zn, and up to 17% too large at three O. With semicore potentials, which we tried afterwards, its median miss was 18%. We found none at In or H, or in a film.", "series": "Quadrupole couplings: pairs of H in oxygen vacancies in amorphous In–Ga–Zn oxide (In:Ga:Zn = 3:1:2)", "cell": {"name": "cell 7, site 103", "atoms_with_no_defect": "In36 Ga12 Zn24 O96", "side_Å": 12.89, "film's_density_g/cm³": 6.19}, "charge": "+2", "hydrogen_is": "one H on metal and a hydroxyl", "metals_about_the_vacant_site_in_the_perfect_film": "In4", "atoms_within_4_Å_of_the_defect_or_described_below,_by_their_numbers_in_this_cell,_xyz_in_Å": "the vacant site: 0.01 -0.14 0.02; H 167: 0.00 0.00 0.00; H 168: 2.24 1.77 -2.67; O 123: 2.74 1.46 -3.44; In 27: -0.50 1.04 -1.58; In 24: 1.31 0.54 1.75; In 29: 1.58 -1.59 -0.79; Zn 50: 2.27 3.03 -0.59; Zn 69: 1.52 -0.03 -4.20; Zn 55: 2.57 3.02 -4.78; In 10: -2.05 -1.60 -0.35; O 96: 1.66 -1.60 1.34; O 87: 0.79 -0.57 -2.45; O 81: 0.44 2.94 -1.05; O 164: -0.33 1.91 -3.47; O 131: 3.44 4.07 -1.85; O 80: -0.36 -2.77 -0.79; In 7: 4.39 0.02 -2.91; O 73: 2.53 1.28 0.17; O 143: -1.87 2.11 -0.30; O 139: -0.54 0.14 2.83; O 115: -1.94 -0.58 -2.21; O 78: -1.60 -2.20 1.70; O 100: 1.44 4.40 -4.15; In 14: -0.10 3.93 -2.82; O 159: 5.19 1.28 -1.46; O 112: 0.56 2.54 1.93; Ga 46: -1.02 3.04 1.02; O 127: 3.16 -1.23 -3.98; O 99: -3.37 -0.20 0.62; In 1: 5.24 3.51 -2.74; O 75: 4.46 3.56 -4.74; Ga 41: 4.25 0.71 0.05; Zn 60: -0.23 -1.76 3.33; O 133: 3.74 -0.98 -0.66; O 156: 0.49 0.42 -5.76; Ga 45: -3.58 1.52 -0.10; In 4: -0.42 -3.87 1.08; O 145: 5.11 0.41 -4.97; In 17: -0.71 -1.87 -3.43; O 162: 2.84 2.14 6.34; In 5: -2.86 -0.29 2.76", "nuclei": [{"nucleus": "²H of atom 167", "is": "an H on metal", "neighbours_(and_how_many_O_each_metal_has)": "In at 1.96 Å (5 O), In at 2.25 Å (5 O), In at 2.37 Å (5 O); nearest O at 2.64 and 2.67 Å", "C_Q_MHz": {"r²SCAN": 0.028, "LAK": 0.029, "HSE06": 0.028}, "η": {"r²SCAN": 0.25, "LAK": 0.27, "HSE06": 0.25}}, {"nucleus": "²H of atom 168", "is": "a hydroxyl's H", "neighbours_(and_how_many_O_each_metal_has)": "nearest O at 0.967 and 2.69 Å; its O has Zn at 2.07 Å (4 O), Zn at 2.07 Å (4 O), In at 2.26 Å (6 O)", "C_Q_MHz": {"r²SCAN": 0.303, "LAK": 0.304, "HSE06": 0.305}, "η": {"r²SCAN": 0.02, "LAK": 0.02, "HSE06": 0.02}}, {"nucleus": "¹⁷O of atom 123", "is": "a hydroxyl's O", "neighbours_(and_how_many_O_each_metal_has)": "Zn at 2.07 Å (4 O), Zn at 2.07 Å (4 O), In at 2.26 Å (6 O); H at 0.967 Å", "from_the_defect_Å": 0.97, "in_the_perfect_film": "Zn at 1.97 Å (5 O), Zn at 1.98 Å (4 O), Zn at 2.10 Å (4 O), In at 2.14 Å (6 O)", "moved_from_there_Å": 0.33, "in_the_perfect_film_in_r²SCAN": {"C_Q_MHz": 2.12, "η": 0.9}, "C_Q_MHz": {"r²SCAN": -6.45, "LAK": -6.79, "HSE06": -6.46}, "η": {"r²SCAN": 0.47, "LAK": 0.43, "HSE06": 0.47}}, {"nucleus": "¹¹⁵In of atom 27", "is": "the nearest metal to an H on metal", "neighbours": "O at 2.08, 2.17, 2.18, 2.24 and 2.26 Å; H at 1.96 Å; nearest metal In at 3.16 Å", "from_the_defect_Å": 1.96, "in_the_perfect_film": "O at 2.08, 2.10, 2.16, 2.31, 2.33 and 2.36 Å; nearest metal Zn at 3.19 Å", "moved_from_there_Å": 0.08, "in_the_perfect_film_in_r²SCAN": {"C_Q_MHz": -282, "η": 0.95}, "C_Q_MHz": {"r²SCAN": 212, "LAK": 209, "HSE06": 222}, "η": {"r²SCAN": 0.4, "LAK": 0.41, "HSE06": 0.39}}], "other_atoms_within_4_Å": {"columns": "the atom (and its neighbours), its distance from the defect in Å, C_Q in MHz in the perfect film in r²SCAN, the same here in r²SCAN, LAK and HSE06, and η here in r²SCAN", "rows": ["In 24 (5 O and 1 H, was 6 O) 2.25 -69 133 133 139 0.42", "In 29 (5 O and 1 H, was 6 O) 2.28 233 -147 -147 -155 0.87", "Zn 50 (4 O) 2.43 17.0 15.9 16.1 16.4 0.47", "Zn 69 (4 O, was 5 O) 2.47 21.1 -21.7 -22.2 -22.7 0.35", "Zn 55 (4 O) 2.48 14.9 -21.0 -21.2 -22.0 0.36", "In 10 (5 O, was 6 O) 2.55 158 215 215 223 0.28", "O 96 (In2Ga) 2.56 4.79 5.26 4.89 5.48 0.47", "O 87 (In3Zn) 2.62 3.33 -3.09 -2.97 -3.18 0.70", "O 81 (In2Zn, was In3Zn) 2.69 -1.80 1.42 1.28 1.57 0.34", "O 164 (In3, was In3Zn) 2.70 -3.24 3.88 3.55 4.11 0.80", "O 131 (In3Zn, was In2Zn) 2.72 -2.25 -2.19 -2.01 -2.26 0.68", "O 80 (In4) 2.78 -1.79 1.19 1.07 1.30 0.69", "In 7 (6 O) 2.78 293 -348 -346 -367 0.47", "O 73 (InGaZn) 2.84 5.21 4.47 4.14 4.69 0.48", "O 143 (InGa2) 2.84 5.41 4.93 4.53 5.17 0.29", "O 139 (In3Zn) 2.88 4.30 3.85 3.65 4.08 0.55", "O 115 (In3Zn) 3.00 2.68 2.40 2.26 2.50 0.92", "O 78 (In4Zn, was In3Zn) 3.10 -1.59 1.98 1.83 2.13 0.64", "O 100 (In2Zn) 3.12 4.39 4.71 4.40 4.91 0.31", "In 14 (5 O, was 6 O) 3.19 -147 72 70 74 0.85", "O 159 (In2GaZn) 3.22 -2.60 -2.81 -2.64 -2.94 0.88", "O 112 (In2GaZn) 3.24 2.98 3.85 3.72 3.90 0.40", "Ga 46 (4 O) 3.36 18.8 18.2 18.3 18.7 0.90", "O 127 (In2GaZn) 3.40 1.53 1.23 1.13 1.35 0.34", "O 99 (In2GaZn) 3.43 2.39 2.36 2.20 2.51 0.49", "In 1 (6 O) 3.47 -346 -369 -368 -393 0.41", "O 75 (In2Zn2) 3.52 1.54 1.34 1.22 1.45 0.81", "Ga 41 (4 O) 3.54 24.6 24.1 24.1 24.8 0.16", "Zn 60 (5 O) 3.69 25.5 18.0 18.6 18.1 0.28", "O 133 (In2Ga2) 3.72 3.67 3.56 3.35 3.67 0.46", "O 156 (In2Zn2) 3.80 2.68 2.50 2.35 2.58 0.68", "Ga 45 (4 O) 3.89 11.4 11.5 11.5 12.0 0.59", "In 4 (5 O) 3.90 -172 -185 -184 -195 0.94", "O 145 (In2Ga2) 3.92 2.30 -2.36 -2.24 -2.53 0.71", "In 17 (5 O) 3.92 172 -191 -190 -201 0.60", "O 162 (InZn3) 3.94 1.98 1.02 0.97 1.03 0.74", "In 5 (6 O, was 5 O) 3.98 126 127 126 134 0.38"]}, "run_times": ["r²SCAN ground state, with core levels and field gradients, in VASP, 2 runs (168 to 169 atoms): 538 to 721 s each on 16 vCPUs (AMD EPYC, Intel Xeon).", "LAK ground state, with core levels and field gradients, in VASP (169 atoms): 786 s on 16 vCPUs (AMD EPYC).", "HSE06 ground state, with core levels and field gradients, in VASP (169 atoms): 3,263 s on 16 vCPUs (AMD EPYC)."]}